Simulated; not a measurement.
{"formula": "BaGaTaO5", "space_group": "C2/c", "property": "Seebeck coefficient against doping and temperature", "of": {"carriers": "electrons"}, "method": {"name": "Boltzmann equation at a constant relaxation time, on r²SCAN's bands with spin–orbit coupling", "program": "The DFT code and BoltzTraP2 26.3.1", "known_error": "In our only tests with gaps over 1 eV in r²SCAN, on three oxides and TiCoSb, whose gaps reach 2.2 eV, it fell short of all 14 measured coefficients, typically by a third."}, "notes": ["BoltzTraP2 interpolated the bands from 193 k-points that symmetry leaves distinct, and misses further points near the edges by about 1 meV.", "Each mass is that of one parabolic band with as many electrons and the same conductivity or Seebeck coefficient.", "The values without an axis are for grains of all orientations side by side. In so low a symmetry the axes are the conductivity's principal ones, which are found anew at each doping and temperature.", "While one sign of carrier conducts, the coefficient depends on how the relaxation time changes with energy, and not on its length. The second set of values has scattering in proportion to the density of states, which in doped crystals missed measurements by more, nearly always falling short, and sometimes had the wrong sign.", "Doping only moves the Fermi level in the static crystal's bands, which is crude at 10²¹ per cm³. Phonon drag and polarons are left out, and whether the crystal can be so doped or so heated isn't calculated.", "The remaining notes are on the crystal's structure and ground state.", "In a wide-gap oxide of Ti, V, Nb, Ta, Mo or W, the gap in r²SCAN is typically 0 to 15% below the measured edge of absorption, by our tests."], "values": {"net_doping_per_cm3": [1e+18, 1e+19, 1e+20, 1e+21], "seebeck_coefficient_microvolt_per_K": {"300 K": [-470, -276, -116, -59], "600 K": [-592, -395, -216, -100], "900 K": [-673, -476, -287, -134]}, "seebeck_coefficient_with_scattering_by_density_of_states_microvolt_per_K": {"300 K": [-406, -214, -57, -12], "600 K": [-502, -305, -122, -25], "900 K": [-569, -372, -182, -51]}, "seebeck_coefficient_by_axis_microvolt_per_K": {"best conducting": {"300 K": [-479, -286, -128, -72], "600 K": [-617, -421, -243, -120], "900 K": [-704, -507, -317, -155]}, "second": {"300 K": [-463, -269, -105, -35], "600 K": [-567, -370, -187, -57], "900 K": [-632, -434, -243, -82]}, "third": {"300 K": [-462, -268, -102, -25], "600 K": [-560, -363, -178, -47], "900 K": [-622, -425, -233, -75]}}, "conductivity_over_relaxation_time_1e18_per_ohm_m_s": {"300 K": [0.032, 0.32, 2.8, 18], "600 K": [0.026, 0.26, 2.4, 17], "900 K": [0.021, 0.21, 2.0, 16]}, "conductivity_over_relaxation_time_by_axis_1e18_per_ohm_m_s": {"best conducting": {"300 K": [0.044, 0.43, 4.1, 37], "600 K": [0.04, 0.4, 3.9, 36], "900 K": [0.037, 0.37, 3.7, 34]}, "second": {"300 K": [0.032, 0.31, 2.6, 12], "600 K": [0.023, 0.22, 2.0, 10], "900 K": [0.016, 0.16, 1.4, 8.3]}, "third": {"300 K": [0.021, 0.21, 1.7, 6.2], "600 K": [0.015, 0.14, 1.2, 5.4], "900 K": [0.0097, 0.096, 0.87, 4.6]}}, "fermi_level_above_the_conduction_band_bottom_eV": {"300 K": [-0.08, -0.01, 0.08, 0.25], "600 K": [-0.22, -0.1, 0.04, 0.23], "900 K": [-0.4, -0.22, -0.03, 0.21]}, "conductivity_mass_in_electron_masses": {"300 K": [0.88, 0.89, 1.0, 1.5], "600 K": [1.1, 1.1, 1.2, 1.6], "900 K": [1.4, 1.4, 1.4, 1.8]}, "seebeck_mass_in_electron_masses": {"300 K": [0.83, 0.84, 0.92, 2.0], "600 K": [1.1, 1.1, 1.2, 1.8], "900 K": [1.3, 1.4, 1.4, 1.7]}, "highest_power_factor_over_relaxation_time_1e10_W_per_m_K2_s": {"300 K": 6.4, "600 K": 17, "900 K": 28}, "doping_at_that_power_factor_per_cm3": {"300 K": 9e+20, "600 K": 8e+20, "900 K": 9e+20}, "seebeck_coefficient_at_that_power_factor_microvolt_per_K": {"300 K": -63, "600 K": -109, "900 K": -141}, "with_a_coefficient_of_at_least_100_microvolt_per_K": {"highest_power_factor_over_relaxation_time_1e10_W_per_m_K2_s": {"300 K": 3.8}, "doping_at_that_power_factor_per_cm3": {"300 K": 1e+20}, "seebeck_coefficient_at_that_power_factor_microvolt_per_K": {"300 K": -101}}, "gap_of_these_bands_eV": 3.92}, "structure": {"cell": {"a": 7.081, "b": 9.457, "c": 7.555, "beta": 113.88}, "sites": [["Ba", "4e", 0, 0.3316, 0.25], ["Ga", "4e", 0, 0.6895, 0.25], ["Ta", "4a", 0, 0, 0], ["O", "4e", 0, 0.0544, 0.25], ["O", "8f", 0.0888, 0.1967, 0.599], ["O", "8f", 0.2074, 0.4324, 0.9063]], "relaxed_in": "r²SCAN", "starting_structure": "a calculated one from the Alexandria database"}, "ground_state": {"method": "r²SCAN", "program": "dft", "energy_above_hull_meV_per_atom": 19, "magnetic_order": "none"}, "notes_on_the_results": {"notes": ["The bands have a gap of 3.92 eV, against a gap of 3.96 eV without spin–orbit coupling.", "Within 0.3 eV of their bottom, the conduction bands have minima at Γ (one valley).", "The highest power factor is sought among the dopings of 10¹⁷ to 10²¹ per cm³ that give the coefficient the carriers' own sign, and leave the Fermi level within 0.5 eV of the gap. At 300 K its coefficient is under 100 μV/K in size, so the carriers' own conduction of heat would leave a poor thermoelectric."]}, "run_times": {"this_property": ["r²SCAN+SOC single point with band energies, 3 runs (16 atoms, 45 k-points): from 14 s (bands at 13 k-points) to 54 s (bands at 157 k-points) on 16 vCPUs (AMD EPYC), summing to 92 s.", "BoltzTraP2, band interpolation and Boltzmann transport (16 atoms, 16 bands, 193 irreducible k-points): 7 s on 4 vCPUs (AMD EPYC).", "BoltzTraP2, band interpolation and search for valleys (16 atoms, 16 bands, 193 irreducible k-points): 3 s on 4 vCPUs (AMD EPYC).", "Together these used 25 vCPU-minutes."]}}